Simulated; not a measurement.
{"formula": "BaSr2Au4", "space_group": "I-42d", "property": "Bader charges", "method": {"name": "r²SCAN, with Bader's analysis of the density", "program": "our DFT code", "known_error": "In our tests on over 100 crystals, our DFT code's and VASP's mean charges of an element differed by 0.01 e in the median, and by about 0.3 e at most, in perchlorates, where our DFT code's match a calculation with all the electrons."}, "notes": ["A Bader charge is not an oxidation state: in a salt it's usually smaller, and in an alloy it also counts how the atoms share the space.", "Our own script averages the atoms' charges, and gives any maximum of the density on a bond between two like atoms of a non-metal or metalloid to those atoms.", "Electrons between the atoms, as in an electride, count as an atom's unless the density has a maximum there.", "The values leave out spin–orbit coupling."], "caution": "The crystal's structure or ground state is in some doubt; see the notes after the results.", "structure": {"cell": {"a": 9.295, "c": 9.611}, "sites": [["Ba", "4a", 0, 0, 0], ["Sr", "8d", 0.3565, 0.25, 0.125], ["Au", "16e", 0.0893, 0.1462, 0.3099]], "relaxed_in": "r²SCAN", "starting_structure": "a calculated one from the Alexandria database"}, "values": {"mean_charges_e": {"Ba": 1.33, "Sr": 1.42, "Au": -1.04}, "mean_basin_volumes_Å3": {"Ba": 27.7, "Sr": 19.0, "Au": 35.5}}, "ground_state": {"method": "r²SCAN", "program": "our DFT code", "energy_above_hull_meV_per_atom": 70, "magnetic_order": "none"}, "notes_on_the_results": {"notes": ["The remaining notes are on the crystal's structure and ground state.", "The crystal lies 70 meV per atom above another structure of this formula, one built by analogy with a form of BaSr₂Ag₄, in space group Immm."]}, "run_times": {"this_property": ["Our DFT code, r²SCAN single point with Bader charges (14 atoms, 6×6×6 k-mesh): 85 s on 4 vCPUs (Intel Xeon)."]}}